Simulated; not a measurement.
{"series": "Core levels of the products of the adsorption of Ru(dmbd)(CO)3 on the metals, nitrides and oxides that meet in selective deposition", "what_changes": "the surface", "about": "These values are gathered from the members' own records, and the series may have further members that aren't given here. A pair of members is compared in the methods that have both. The methods disagree on it if two put it in opposite orders, each by more than any stated margin, and it's otherwise too close to tell if one is within that margin. Signs are counted likewise. A percentage is null where the mean size is within the margin. Agreement between methods doesn't show that they're right.", "quantities": [{"quantity": "Ru 3d5/2 binding energy from the Fermi level, in eV", "methods_and_checks": ["Plane-wave PAW DFT in VASP 6.6.1, as the difference of total energies with and without a core hole, corrected on a surface for the hole's periodic images. Each functional takes the same structure, which r²SCAN+rVV10 in our DFT code relaxed, mostly from a learned potential's proposal. Each element's binding energies are tied to one measured line, so the functionals' agreement on their size shows little, and it's their changes between members that test them. The runs have a frozen core, and on our test molecules r²SCAN's 2p shifts of Al, Si, P and S were on average 6 to 7% larger than all-electron PySCF's, by up to 0.6 eV, and some metals' were off by as large a share or more. A small shift whose initial- and final-state parts nearly cancel can be off by a larger one. A member with unlike atoms of an element gives the sort that its note names. Unless the quantity names an element, that atom can be of another element from one member to the next, as the one that binds comes first. Outside metals each face has its own zero, its vacuum level, so a change of binding energy between faces includes that of their potentials, and spectra wouldn't show it as it stands. Members can differ in their site and coverage, and their own records have the known errors."], "members": [{"member": "bare Ru(0001)", "note": "3d5/2 of Ru in C9H10O3Ru, bonded to 4 C and O, and to 2 Ru of the surface; its sort is unchecked against measurements", "r²SCAN": 280.25, "RPBE": 280.21, "PBEsol": 280.16}, {"member": "bare Mo(110)", "note": "3d5/2 of Ru in C8H10O2Ru, bonded to 6 C, and to 2 Mo of the surface; its sort is unchecked against measurements", "r²SCAN": 280.41, "RPBE": 280.37, "PBEsol": 280.32}, {"member": "Mo(110), with half a layer of O in threefold hollows (2×1)", "note": "3d5/2 of Ru in C8H10O2Ru, bonded to 6 C, and to O and 2 Mo of the surface; its own record has a doubt; its sort is unchecked against measurements", "r²SCAN": 280.64, "RPBE": 280.59, "PBEsol": 280.55}, {"member": "bare W(110)", "note": "3d5/2 of Ru in C8H10O2Ru, bonded to 6 C, and to 2 W of the surface; its sort is unchecked against measurements", "r²SCAN": 280.4, "RPBE": 280.36, "PBEsol": 280.3}], "agreement": {"margin": 0.1, "all methods": {"on_each_member's_sign": {"agree": 4, "disagree": 0}, "on_each_pair's_order": {"agree": 5, "disagree": 0, "too_close_to_tell": 1}}, "RPBE against r²SCAN": {"on_each_member's_sign": {"agree": 4, "disagree": 0}, "on_each_pair's_order": {"agree": 5, "disagree": 0, "too_close_to_tell": 1}, "mean_difference": -0.0425, "mean_absolute_difference_as_percent_of_the_mean_size": 0.0, "mean_absolute_difference_in_changes_between_members_as_percent_of_their_mean_size": 2.5}, "PBEsol against r²SCAN": {"on_each_member's_sign": {"agree": 4, "disagree": 0}, "on_each_pair's_order": {"agree": 5, "disagree": 0, "too_close_to_tell": 1}, "mean_difference": -0.0925, "mean_absolute_difference_as_percent_of_the_mean_size": 0.0, "mean_absolute_difference_in_changes_between_members_as_percent_of_their_mean_size": 2.5}}}, {"quantity": "shift from free Ru(dmbd)(CO)3's Ru bonded to 7 C, in eV", "methods_and_checks": ["Plane-wave PAW DFT in VASP 6.6.1, as the difference of total energies with and without a core hole, corrected on a surface for the hole's periodic images. Each functional takes the same structure, which r²SCAN+rVV10 in our DFT code relaxed, mostly from a learned potential's proposal. Each element's binding energies are tied to one measured line, so the functionals' agreement on their size shows little, and it's their changes between members that test them. The runs have a frozen core, and on our test molecules r²SCAN's 2p shifts of Al, Si, P and S were on average 6 to 7% larger than all-electron PySCF's, by up to 0.6 eV, and some metals' were off by as large a share or more. A small shift whose initial- and final-state parts nearly cancel can be off by a larger one. A member with unlike atoms of an element gives the sort that its note names. Unless the quantity names an element, that atom can be of another element from one member to the next, as the one that binds comes first. Outside metals each face has its own zero, its vacuum level, so a change of binding energy between faces includes that of their potentials, and spectra wouldn't show it as it stands. Members can differ in their site and coverage, and their own records have the known errors."], "members": [{"member": "bare Ru(0001)", "note": "3d5/2 of Ru in C9H10O3Ru, bonded to 4 C and O, and to 2 Ru of the surface; counted from free Ru(dmbd)(CO)3's Ru bonded to 7 C; its sort is unchecked against measurements", "r²SCAN": -2.1, "RPBE": -2.13, "PBEsol": -1.88}, {"member": "bare Mo(110)", "note": "3d5/2 of Ru in C8H10O2Ru, bonded to 6 C, and to 2 Mo of the surface; counted from free Ru(dmbd)(CO)3's Ru bonded to 7 C; its sort is unchecked against measurements", "r²SCAN": -2.36, "RPBE": -2.39, "PBEsol": -2.16}, {"member": "Mo(110), with half a layer of O in threefold hollows (2×1)", "note": "3d5/2 of Ru in C8H10O2Ru, bonded to 6 C, and to O and 2 Mo of the surface; counted from free Ru(dmbd)(CO)3's Ru bonded to 7 C; its own record has a doubt; its sort is unchecked against measurements", "r²SCAN": -1.67, "RPBE": -1.72, "PBEsol": -1.52}, {"member": "bare W(110)", "note": "3d5/2 of Ru in C8H10O2Ru, bonded to 6 C, and to 2 W of the surface; counted from free Ru(dmbd)(CO)3's Ru bonded to 7 C; its sort is unchecked against measurements", "r²SCAN": -2.09, "RPBE": -2.17, "PBEsol": -2.0}], "agreement": {"margin": 0.1, "all methods": {"on_each_member's_sign": {"agree": 4, "disagree": 0}, "on_each_pair's_order": {"agree": 5, "disagree": 0, "too_close_to_tell": 1}}, "RPBE against r²SCAN": {"on_each_member's_sign": {"agree": 4, "disagree": 0}, "on_each_pair's_order": {"agree": 5, "disagree": 0, "too_close_to_tell": 1}, "mean_difference": -0.0475, "mean_absolute_difference_as_percent_of_the_mean_size": 2.3, "mean_absolute_difference_in_changes_between_members_as_percent_of_their_mean_size": 8.2}, "PBEsol against r²SCAN": {"on_each_member's_sign": {"agree": 4, "disagree": 0}, "on_each_pair's_order": {"agree": 5, "disagree": 0, "too_close_to_tell": 1}, "mean_difference": 0.165, "mean_absolute_difference_as_percent_of_the_mean_size": 8.0, "mean_absolute_difference_in_changes_between_members_as_percent_of_their_mean_size": 21.2}}}, {"quantity": "O 1s binding energy from the Fermi level, in eV", "methods_and_checks": ["Plane-wave PAW DFT in VASP 6.6.1, as the difference of total energies with and without a core hole, corrected on a surface for the hole's periodic images. Each functional takes the same structure, which r²SCAN+rVV10 in our DFT code relaxed, mostly from a learned potential's proposal. Each element's binding energies are tied to one measured line, so the functionals' agreement on their size shows little, and it's their changes between members that test them. The runs have a frozen core, and on our test molecules r²SCAN's 2p shifts of Al, Si, P and S were on average 6 to 7% larger than all-electron PySCF's, by up to 0.6 eV, and some metals' were off by as large a share or more. A small shift whose initial- and final-state parts nearly cancel can be off by a larger one. A member with unlike atoms of an element gives the sort that its note names. Unless the quantity names an element, that atom can be of another element from one member to the next, as the one that binds comes first. Outside metals each face has its own zero, its vacuum level, so a change of binding energy between faces includes that of their potentials, and spectra wouldn't show it as it stands. Members can differ in their site and coverage, and their own records have the known errors."], "members": [{"member": "bare Ru(0001)", "note": "1s of O in C9H10O3Ru, bonded to C, and to Ru of the surface; its sort is unchecked against measurements", "r²SCAN": 530.59, "RPBE": 530.62, "PBEsol": 530.76}, {"member": "bare Mo(110)", "note": "1s of O in C8H10O2Ru, bonded to C, and to 2 Mo of the surface; its sort is unchecked against measurements", "r²SCAN": 531.22, "RPBE": 531.25, "PBEsol": 531.44}, {"member": "Mo(110), with half a layer of O in threefold hollows (2×1)", "note": "1s of O in C8H10O2Ru, bonded to C, and to 2 Mo of the surface; its own record has a doubt; its sort is unchecked against measurements", "r²SCAN": 531.66, "RPBE": 531.65, "PBEsol": 531.82}, {"member": "bare W(110)", "note": "1s of O in C8H10O2Ru, bonded to C, and to 2 W of the surface; its sort is unchecked against measurements", "r²SCAN": 531.24, "RPBE": 531.3, "PBEsol": 531.49}], "agreement": {"margin": 0.1, "all methods": {"on_each_member's_sign": {"agree": 4, "disagree": 0}, "on_each_pair's_order": {"agree": 5, "disagree": 0, "too_close_to_tell": 1}}, "RPBE against r²SCAN": {"on_each_member's_sign": {"agree": 4, "disagree": 0}, "on_each_pair's_order": {"agree": 5, "disagree": 0, "too_close_to_tell": 1}, "mean_difference": 0.0275, "mean_absolute_difference_as_percent_of_the_mean_size": 0.0, "mean_absolute_difference_in_changes_between_members_as_percent_of_their_mean_size": 6.5}, "PBEsol against r²SCAN": {"on_each_member's_sign": {"agree": 4, "disagree": 0}, "on_each_pair's_order": {"agree": 5, "disagree": 0, "too_close_to_tell": 1}, "mean_difference": 0.2, "mean_absolute_difference_as_percent_of_the_mean_size": 0.0, "mean_absolute_difference_in_changes_between_members_as_percent_of_their_mean_size": 9.9}}}, {"quantity": "shift from free Ru(dmbd)(CO)3's O bonded to C, in eV", "methods_and_checks": ["Plane-wave PAW DFT in VASP 6.6.1, as the difference of total energies with and without a core hole, corrected on a surface for the hole's periodic images. Each functional takes the same structure, which r²SCAN+rVV10 in our DFT code relaxed, mostly from a learned potential's proposal. Each element's binding energies are tied to one measured line, so the functionals' agreement on their size shows little, and it's their changes between members that test them. The runs have a frozen core, and on our test molecules r²SCAN's 2p shifts of Al, Si, P and S were on average 6 to 7% larger than all-electron PySCF's, by up to 0.6 eV, and some metals' were off by as large a share or more. A small shift whose initial- and final-state parts nearly cancel can be off by a larger one. A member with unlike atoms of an element gives the sort that its note names. Unless the quantity names an element, that atom can be of another element from one member to the next, as the one that binds comes first. Outside metals each face has its own zero, its vacuum level, so a change of binding energy between faces includes that of their potentials, and spectra wouldn't show it as it stands. Members can differ in their site and coverage, and their own records have the known errors."], "members": [{"member": "bare Ru(0001)", "note": "1s of O in C9H10O3Ru, bonded to C, and to Ru of the surface; counted from free Ru(dmbd)(CO)3's O bonded to C; its sort is unchecked against measurements", "r²SCAN": -3.52, "RPBE": -3.5, "PBEsol": -3.25}, {"member": "bare Mo(110)", "note": "1s of O in C8H10O2Ru, bonded to C, and to 2 Mo of the surface; counted from free Ru(dmbd)(CO)3's O bonded to C; its sort is unchecked against measurements", "r²SCAN": -3.31, "RPBE": -3.28, "PBEsol": -3.0}, {"member": "Mo(110), with half a layer of O in threefold hollows (2×1)", "note": "1s of O in C8H10O2Ru, bonded to C, and to 2 Mo of the surface; counted from free Ru(dmbd)(CO)3's O bonded to C; its own record has a doubt; its sort is unchecked against measurements", "r²SCAN": -2.41, "RPBE": -2.43, "PBEsol": -2.2}, {"member": "bare W(110)", "note": "1s of O in C8H10O2Ru, bonded to C, and to 2 W of the surface; counted from free Ru(dmbd)(CO)3's O bonded to C; its sort is unchecked against measurements", "r²SCAN": -3.01, "RPBE": -3.0, "PBEsol": -2.78}], "agreement": {"margin": 0.1, "all methods": {"on_each_member's_sign": {"agree": 4, "disagree": 0}, "on_each_pair's_order": {"agree": 6, "disagree": 0}}, "RPBE against r²SCAN": {"on_each_member's_sign": {"agree": 4, "disagree": 0}, "on_each_pair's_order": {"agree": 6, "disagree": 0}, "mean_difference": 0.01, "mean_absolute_difference_as_percent_of_the_mean_size": 0.7, "mean_absolute_difference_in_changes_between_members_as_percent_of_their_mean_size": 4.4}, "PBEsol against r²SCAN": {"on_each_member's_sign": {"agree": 4, "disagree": 0}, "on_each_pair's_order": {"agree": 6, "disagree": 0}, "mean_difference": 0.255, "mean_absolute_difference_as_percent_of_the_mean_size": 8.3, "mean_absolute_difference_in_changes_between_members_as_percent_of_their_mean_size": 9.4}}}, {"quantity": "C 1s binding energy from the Fermi level, in eV", "methods_and_checks": ["Plane-wave PAW DFT in VASP 6.6.1, as the difference of total energies with and without a core hole, corrected on a surface for the hole's periodic images. Each functional takes the same structure, which r²SCAN+rVV10 in our DFT code relaxed, mostly from a learned potential's proposal. Each element's binding energies are tied to one measured line, so the functionals' agreement on their size shows little, and it's their changes between members that test them. The runs have a frozen core, and on our test molecules r²SCAN's 2p shifts of Al, Si, P and S were on average 6 to 7% larger than all-electron PySCF's, by up to 0.6 eV, and some metals' were off by as large a share or more. A small shift whose initial- and final-state parts nearly cancel can be off by a larger one. A member with unlike atoms of an element gives the sort that its note names. Unless the quantity names an element, that atom can be of another element from one member to the next, as the one that binds comes first. Outside metals each face has its own zero, its vacuum level, so a change of binding energy between faces includes that of their potentials, and spectra wouldn't show it as it stands. Members can differ in their site and coverage, and their own records have the known errors."], "members": [{"member": "bare Ru(0001)", "note": "1s of C in C9H10O3Ru, bonded to O, and to 3 Ru of the surface; its sort is unchecked against measurements", "r²SCAN": 284.79, "RPBE": 284.8, "PBEsol": 284.99}, {"member": "bare Mo(110)", "note": "1s of C in C8H10O2Ru, bonded to O and Ru, and to 3 Mo of the surface; its sort is unchecked against measurements", "r²SCAN": 284.49, "RPBE": 284.56, "PBEsol": 284.77}, {"member": "Mo(110), with half a layer of O in threefold hollows (2×1)", "note": "1s of C in C8H10O2Ru, bonded to O and Ru, and to 3 Mo of the surface; its own record has a doubt; its sort is unchecked against measurements", "r²SCAN": 284.97, "RPBE": 284.98, "PBEsol": 285.2}, {"member": "bare W(110)", "note": "1s of C in C8H10O2Ru, bonded to O and Ru, and to 3 W of the surface; the mean of 1 at 284.37 and 1 at 284.84 in r²SCAN; its sort is unchecked against measurements", "r²SCAN": 284.61, "RPBE": 284.66, "PBEsol": 284.88}], "agreement": {"margin": 0.1, "all methods": {"on_each_member's_sign": {"agree": 4, "disagree": 0}, "on_each_pair's_order": {"agree": 5, "disagree": 0, "too_close_to_tell": 1}}, "RPBE against r²SCAN": {"on_each_member's_sign": {"agree": 4, "disagree": 0}, "on_each_pair's_order": {"agree": 5, "disagree": 0, "too_close_to_tell": 1}, "mean_difference": 0.035, "mean_absolute_difference_as_percent_of_the_mean_size": 0.0, "mean_absolute_difference_in_changes_between_members_as_percent_of_their_mean_size": 13.6}, "PBEsol against r²SCAN": {"on_each_member's_sign": {"agree": 4, "disagree": 0}, "on_each_pair's_order": {"agree": 6, "disagree": 0}, "mean_difference": 0.245, "mean_absolute_difference_as_percent_of_the_mean_size": 0.1, "mean_absolute_difference_in_changes_between_members_as_percent_of_their_mean_size": 17.3}}}, {"quantity": "shift from free Ru(dmbd)(CO)3's C bonded to O and Ru, in eV", "methods_and_checks": ["Plane-wave PAW DFT in VASP 6.6.1, as the difference of total energies with and without a core hole, corrected on a surface for the hole's periodic images. Each functional takes the same structure, which r²SCAN+rVV10 in our DFT code relaxed, mostly from a learned potential's proposal. Each element's binding energies are tied to one measured line, so the functionals' agreement on their size shows little, and it's their changes between members that test them. The runs have a frozen core, and on our test molecules r²SCAN's 2p shifts of Al, Si, P and S were on average 6 to 7% larger than all-electron PySCF's, by up to 0.6 eV, and some metals' were off by as large a share or more. A small shift whose initial- and final-state parts nearly cancel can be off by a larger one. A member with unlike atoms of an element gives the sort that its note names. Unless the quantity names an element, that atom can be of another element from one member to the next, as the one that binds comes first. Outside metals each face has its own zero, its vacuum level, so a change of binding energy between faces includes that of their potentials, and spectra wouldn't show it as it stands. Members can differ in their site and coverage, and their own records have the known errors."], "members": [{"member": "bare Ru(0001)", "note": "1s of C in C9H10O3Ru, bonded to O, and to 3 Ru of the surface; counted from free Ru(dmbd)(CO)3's C bonded to O and Ru; its sort is unchecked against measurements", "r²SCAN": -3.17, "RPBE": -3.03, "PBEsol": -2.83}, {"member": "bare Mo(110)", "note": "1s of C in C8H10O2Ru, bonded to O and Ru, and to 3 Mo of the surface; counted from free Ru(dmbd)(CO)3's C bonded to O and Ru; its sort is unchecked against measurements", "r²SCAN": -3.89, "RPBE": -3.7, "PBEsol": -3.49}, {"member": "Mo(110), with half a layer of O in threefold hollows (2×1)", "note": "1s of C in C8H10O2Ru, bonded to O and Ru, and to 3 Mo of the surface; counted from free Ru(dmbd)(CO)3's C bonded to O and Ru; its own record has a doubt; its sort is unchecked against measurements", "r²SCAN": -2.95, "RPBE": -2.82, "PBEsol": -2.65}, {"member": "bare W(110)", "note": "1s of C in C8H10O2Ru, bonded to O and Ru, and to 3 W of the surface; the mean of 1 at -3.72 and 1 at -3.25 in r²SCAN; counted from free Ru(dmbd)(CO)3's C bonded to O and Ru; its sort is unchecked against measurements", "r²SCAN": -3.49, "RPBE": -3.35, "PBEsol": -3.21}], "agreement": {"margin": 0.1, "all methods": {"on_each_member's_sign": {"agree": 4, "disagree": 0}, "on_each_pair's_order": {"agree": 6, "disagree": 0}}, "RPBE against r²SCAN": {"on_each_member's_sign": {"agree": 4, "disagree": 0}, "on_each_pair's_order": {"agree": 6, "disagree": 0}, "mean_difference": 0.15, "mean_absolute_difference_as_percent_of_the_mean_size": 4.4, "mean_absolute_difference_in_changes_between_members_as_percent_of_their_mean_size": 5.7}, "PBEsol against r²SCAN": {"on_each_member's_sign": {"agree": 4, "disagree": 0}, "on_each_pair's_order": {"agree": 6, "disagree": 0}, "mean_difference": 0.33, "mean_absolute_difference_as_percent_of_the_mean_size": 9.8, "mean_absolute_difference_in_changes_between_members_as_percent_of_their_mean_size": 12.7}}}, {"quantity": "shift from free Ru(dmbd)(CO)3's C bonded to 2 H, C and Ru, in eV", "methods_and_checks": ["Plane-wave PAW DFT in VASP 6.6.1, as the difference of total energies with and without a core hole, corrected on a surface for the hole's periodic images. Each functional takes the same structure, which r²SCAN+rVV10 in our DFT code relaxed, mostly from a learned potential's proposal. Each element's binding energies are tied to one measured line, so the functionals' agreement on their size shows little, and it's their changes between members that test them. The runs have a frozen core, and on our test molecules r²SCAN's 2p shifts of Al, Si, P and S were on average 6 to 7% larger than all-electron PySCF's, by up to 0.6 eV, and some metals' were off by as large a share or more. A small shift whose initial- and final-state parts nearly cancel can be off by a larger one. A member with unlike atoms of an element gives the sort that its note names. Unless the quantity names an element, that atom can be of another element from one member to the next, as the one that binds comes first. Outside metals each face has its own zero, its vacuum level, so a change of binding energy between faces includes that of their potentials, and spectra wouldn't show it as it stands. Members can differ in their site and coverage, and their own records have the known errors."], "members": [{"member": "bare Ru(0001)", "note": "1s of C in C9H10O3Ru, bonded to 2 H and C, and to 3 Ru of the surface; counted from free Ru(dmbd)(CO)3's C bonded to 2 H, C and Ru; its sort is unchecked against measurements", "r²SCAN": -0.11, "RPBE": -0.21, "PBEsol": -0.01}, {"member": "bare Mo(110)", "note": "1s of C in C8H10O2Ru, bonded to 2 H, C and Ru; counted from free Ru(dmbd)(CO)3's C bonded to 2 H, C and Ru; its sort is unchecked against measurements", "r²SCAN": -1.51, "RPBE": -1.6, "PBEsol": -1.43}, {"member": "Mo(110), with half a layer of O in threefold hollows (2×1)", "note": "1s of C in C8H10O2Ru, bonded to 2 H, C and Ru; counted from free Ru(dmbd)(CO)3's C bonded to 2 H, C and Ru; its own record has a doubt; its sort is unchecked against measurements", "r²SCAN": -0.87, "RPBE": -0.97, "PBEsol": -0.83}, {"member": "bare W(110)", "note": "1s of C in C8H10O2Ru, bonded to 2 H, C and Ru; counted from free Ru(dmbd)(CO)3's C bonded to 2 H, C and Ru; its own record has a doubt; its sort is unchecked against measurements", "r²SCAN": -1.2, "RPBE": -1.3, "PBEsol": -1.2}], "agreement": {"margin": 0.1, "all methods": {"on_each_member's_sign": {"agree": 3, "disagree": 0, "too_close_to_tell": 1}, "on_each_pair's_order": {"agree": 6, "disagree": 0}}, "RPBE against r²SCAN": {"on_each_member's_sign": {"agree": 4, "disagree": 0}, "on_each_pair's_order": {"agree": 6, "disagree": 0}, "mean_difference": -0.0975, "mean_absolute_difference_as_percent_of_the_mean_size": 10.6, "mean_absolute_difference_in_changes_between_members_as_percent_of_their_mean_size": 0.7}, "PBEsol against r²SCAN": {"on_each_member's_sign": {"agree": 3, "disagree": 0, "too_close_to_tell": 1}, "on_each_pair's_order": {"agree": 6, "disagree": 0}, "mean_difference": 0.055, "mean_absolute_difference_as_percent_of_the_mean_size": 6.0, "mean_absolute_difference_in_changes_between_members_as_percent_of_their_mean_size": 7.5}}}, {"quantity": "shift from free Ru(dmbd)(CO)3's C bonded to 3 C and Ru, in eV", "methods_and_checks": ["Plane-wave PAW DFT in VASP 6.6.1, as the difference of total energies with and without a core hole, corrected on a surface for the hole's periodic images. Each functional takes the same structure, which r²SCAN+rVV10 in our DFT code relaxed, mostly from a learned potential's proposal. Each element's binding energies are tied to one measured line, so the functionals' agreement on their size shows little, and it's their changes between members that test them. The runs have a frozen core, and on our test molecules r²SCAN's 2p shifts of Al, Si, P and S were on average 6 to 7% larger than all-electron PySCF's, by up to 0.6 eV, and some metals' were off by as large a share or more. A small shift whose initial- and final-state parts nearly cancel can be off by a larger one. A member with unlike atoms of an element gives the sort that its note names. Unless the quantity names an element, that atom can be of another element from one member to the next, as the one that binds comes first. Outside metals each face has its own zero, its vacuum level, so a change of binding energy between faces includes that of their potentials, and spectra wouldn't show it as it stands. Members can differ in their site and coverage, and their own records have the known errors."], "members": [{"member": "bare Ru(0001)", "note": "1s of C in C9H10O3Ru, bonded to 3 C, and to Ru of the surface; counted from free Ru(dmbd)(CO)3's C bonded to 3 C and Ru; its sort is unchecked against measurements", "r²SCAN": -1.62, "RPBE": -1.67, "PBEsol": -1.44}, {"member": "bare Mo(110)", "note": "1s of C in C8H10O2Ru, bonded to 3 C and Ru; counted from free Ru(dmbd)(CO)3's C bonded to 3 C and Ru; its own record has a doubt; its sort is unchecked against measurements", "r²SCAN": -1.65, "RPBE": -1.72, "PBEsol": -1.54}, {"member": "Mo(110), with half a layer of O in threefold hollows (2×1)", "note": "1s of C in C8H10O2Ru, bonded to 3 C and Ru; counted from free Ru(dmbd)(CO)3's C bonded to 3 C and Ru; its own record has a doubt; its sort is unchecked against measurements", "r²SCAN": -1.06, "RPBE": -1.15, "PBEsol": -1.01}, {"member": "bare W(110)", "note": "1s of C in C8H10O2Ru, bonded to 3 C and Ru; counted from free Ru(dmbd)(CO)3's C bonded to 3 C and Ru; its own record has a doubt; its sort is unchecked against measurements", "r²SCAN": -1.34, "RPBE": -1.44, "PBEsol": -1.34}], "agreement": {"margin": 0.1, "all methods": {"on_each_member's_sign": {"agree": 4, "disagree": 0}, "on_each_pair's_order": {"agree": 4, "disagree": 0, "too_close_to_tell": 2}}, "RPBE against r²SCAN": {"on_each_member's_sign": {"agree": 4, "disagree": 0}, "on_each_pair's_order": {"agree": 5, "disagree": 0, "too_close_to_tell": 1}, "mean_difference": -0.0775, "mean_absolute_difference_as_percent_of_the_mean_size": 5.5, "mean_absolute_difference_in_changes_between_members_as_percent_of_their_mean_size": 8.3}, "PBEsol against r²SCAN": {"on_each_member's_sign": {"agree": 4, "disagree": 0}, "on_each_pair's_order": {"agree": 4, "disagree": 0, "too_close_to_tell": 2}, "mean_difference": 0.085, "mean_absolute_difference_as_percent_of_the_mean_size": 6.0, "mean_absolute_difference_in_changes_between_members_as_percent_of_their_mean_size": 29.3}}}, {"quantity": "shift from the substrate's own line, of a surface atom that the species has changed, in eV", "methods_and_checks": ["Plane-wave PAW DFT in VASP 6.6.1, as the difference of total energies with and without a core hole, corrected on a surface for the hole's periodic images. Each functional takes the same structure, which r²SCAN+rVV10 in our DFT code relaxed, mostly from a learned potential's proposal. Each element's binding energies are tied to one measured line, so the functionals' agreement on their size shows little, and it's their changes between members that test them. The runs have a frozen core, and on our test molecules r²SCAN's 2p shifts of Al, Si, P and S were on average 6 to 7% larger than all-electron PySCF's, by up to 0.6 eV, and some metals' were off by as large a share or more. A small shift whose initial- and final-state parts nearly cancel can be off by a larger one. A member with unlike atoms of an element gives the sort that its note names. Unless the quantity names an element, that atom can be of another element from one member to the next, as the one that binds comes first. Outside metals each face has its own zero, its vacuum level, so a change of binding energy between faces includes that of their potentials, and spectra wouldn't show it as it stands. Members can differ in their site and coverage, and their own records have the known errors."], "members": [{"member": "bare Ru(0001)", "note": "3d5/2 of surface Ru bonded to 9 Ru, and to C and Ru of the species; its sort is unchecked against measurements", "r²SCAN": -0.3, "RPBE": -0.28, "PBEsol": -0.28}, {"member": "bare Mo(110)", "note": "3d5/2 of surface Mo bonded to 10 Mo, and to 2 C of the species; its sort is unchecked against measurements", "r²SCAN": -0.23, "RPBE": -0.24, "PBEsol": -0.26}, {"member": "Mo(110), with half a layer of O in threefold hollows (2×1)", "note": "3d5/2 of surface Mo bonded to O and 10 Mo, and to C and Ru of the species; its own record has a doubt; its sort is unchecked against measurements", "r²SCAN": 0.01, "RPBE": 0.0, "PBEsol": -0.01}, {"member": "bare W(110)", "note": "4f7/2 of surface W bonded to 10 W, and to 2 C of the species; its sort is unchecked against measurements", "r²SCAN": -0.17, "RPBE": -0.16, "PBEsol": -0.17}], "agreement": {"margin": 0.1, "all methods": {"on_each_member's_sign": {"agree": 3, "disagree": 0, "too_close_to_tell": 1}, "on_each_pair's_order": {"agree": 4, "disagree": 0, "too_close_to_tell": 2}}, "RPBE against r²SCAN": {"on_each_member's_sign": {"agree": 3, "disagree": 0, "too_close_to_tell": 1}, "on_each_pair's_order": {"agree": 4, "disagree": 0, "too_close_to_tell": 2}, "mean_difference": 0.0025, "mean_absolute_difference_as_percent_of_the_mean_size": 7.0, "mean_absolute_difference_in_changes_between_members_as_percent_of_their_mean_size": 11.1}, "PBEsol against r²SCAN": {"on_each_member's_sign": {"agree": 3, "disagree": 0, "too_close_to_tell": 1}, "on_each_pair's_order": {"agree": 4, "disagree": 0, "too_close_to_tell": 2}, "mean_difference": -0.0075, "mean_absolute_difference_as_percent_of_the_mean_size": 9.9, "mean_absolute_difference_in_changes_between_members_as_percent_of_their_mean_size": 17.2}}}]}